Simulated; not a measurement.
{"formula": "MoGeSi", "space_group": "P4/nmm", "property": "electric field gradients and quadrupole couplings", "method": {"name": "r²SCAN", "program": "dft", "known_error": "In our tests on 74 crystals, 83 quadrupole couplings of various elements lay typically 10% from the measured ones, and within 25% four times in five, though small ones can be far off."}, "notes": ["The gradients are for atoms at rest. Vzz is the tensor's principal value of largest size. A coupling is the size of eQVzz/h, for the isotope's tabulated quadrupole moment Q (Stone, IAEA, INDC(NDS)-0833, 2021)."], "caution": "Some of these results are doubtful; see the notes after them.", "structure": {"origin_choice": 2, "cell": {"a": 3.421, "c": 7.686}, "sites": [["Mo", "2c", 0.25, 0.25, 0.2456], ["Ge", "2c", 0.25, 0.25, 0.6038], ["Si", "2a", 0.75, 0.25, 0]], "relaxed_in": "r²SCAN", "starting_structure": "a calculated one from the Alexandria database"}, "values": {"sites": {"Mo": {"Vzz_1e21_V_per_m2": -8.49, "asymmetry": 0.0, "isotope": "95Mo", "quadrupole_coupling_size_MHz": 4.51, "highest_NQR_line_MHz": 1.35}, "Ge": {"Vzz_1e21_V_per_m2": -2.7, "asymmetry": 0.0, "Vzz_axis": "along c (towards a neighbouring Mo)", "isotope": "73Ge", "quadrupole_coupling_size_MHz": 12.8, "highest_NQR_line_MHz": 2.13}, "Si": {"Vzz_1e21_V_per_m2": -4.25, "asymmetry": 0.0}}}, "ground_state": {"method": "r²SCAN", "program": "dft", "energy_above_hull_meV_per_atom": 0, "magnetic_order": "none"}, "notes_on_the_results": {"notes": ["By Löwdin's projections, Ge's p orbital along the axis of Vzz holds 0.94 electrons, and the two across it 0.88 each on average. These counts move charge from anions to cations, so they compare only between sites with like neighbours, and to about 0.03 electron. In our tests an imbalance of under 0.2 electron followed the gradient poorly.", "At Mo and Si, a coarser mesh of k-points may change the gradient by up to a quarter, or by 0.04 × 10²¹ V/m² where it is small."]}, "run_times": {"this_property": ["r²SCAN single point with electric field gradients (6 atoms, 4,536 k-points): 9 s on 16 vCPUs (AMD EPYC).", "r²SCAN single point with electric field gradients (6 atoms, 2,028 k-points): 13 s on 4 vCPUs (AMD EPYC).", "r²SCAN single point (6 atoms, 968 k-points): 21 s on 4 vCPUs (AMD EPYC).", "Together these used 4.7 vCPU-minutes."]}}